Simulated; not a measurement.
{"formula": "Bi3NF6", "space_group": "Pbcm", "property": "refractive index and optical absorption", "method": {"name": "r²SCAN by independent particles, moved to HSE06's gap, without excitons, local fields, phonons or spin–orbit coupling", "program": "dft", "known_error": "In our tests on 54 crystals with direct gaps over 1.2 eV, it missed the refractive index measured below the gap by 3% on average, while Abbe numbers were about a quarter too high, and absorption near the edge was often only half the measured."}, "notes": ["If p, d or f levels of Bi form a band edge, spin–orbit coupling mixes them, which can brighten a weak or forbidden transition, though not one that parity forbids, and can shrink the spread between polarisations.", "The onsets share the error of HSE06's gap. In our tests on 56 compounds of Tl, Pb or Bi, HSE06 without spin–orbit coupling missed the measured gap by 0.5 eV on average, and was usually too wide.", "The remaining notes are on the crystal's structure and ground state.", "Without spin–orbit coupling, the gap in r²SCAN of a compound of Pb, Bi or Po can be far wider than the real one, as it is in PbTe and Bi₂Te₃.", "With spin–orbit coupling a gap in r²SCAN is usually too narrow, so it needn't be nearer the real one than the gap without."], "caution": "Some of these results are doubtful; see the notes after them.", "values": {"refractive_index_at_long_wavelengths": 1.99, "electronic_permittivity": 3.95, "refractive_index_at_589_nm": 2.04, "refractive_index_at_589_nm_by_polarisation": {"along a": 2.02, "along b": 2.09, "along c": 2.0}, "birefringence_at_long_wavelengths": 0.074, "birefringence_at_589_nm": 0.085, "abbe_number": 28, "onset_of_direct_absorption_at_1_per_μm_eV": 4.39, "onset_above_band_gap_eV": 0.42, "onset_of_direct_absorption_at_10_per_μm_eV": 5.29, "direct_absorption_at_589_nm_per_μm": 0, "efficiency_of_an_ideal_solar_cell_0.5_μm_thick_by_direct_absorption_percent": 0.0}, "structure": {"cell": {"a": 5.791, "b": 5.712, "c": 18.61}, "sites": [["Bi", "4d", 0.2187, 0.0293, 0.25], ["Bi", "8e", 0.2968, 0.0098, 0.5685], ["N", "4c", 0.5133, 0.25, 0], ["F", "4c", 0.0087, 0.25, 0], ["F", "4d", 0.3908, 0.3795, 0.25], ["F", "8e", 0.028, 0.736, 0.1784], ["F", "8e", 0.3742, 0.047, 0.1281]], "relaxed_in": "r²SCAN", "starting_structure": "a calculated one from the Materials Project"}, "ground_state": {"method": "r²SCAN", "program": "dft", "energy_above_hull_meV_per_atom": 66, "magnetic_order": "none"}, "notes_on_the_results": {"notes": ["Every transition is moved up by 0.70 eV, which makes the least direct gap 3.99 eV, as in HSE06. That is also its band gap, to within 0.02 eV.", "The transition across r²SCAN's least direct gap, at Γ, is weak: its Kane energy 2|p|²/m is 0.27 eV, as a mean over polarisations (0.00 along a, 0.78 along b and 0.04 along c). That is summed over the 2 transitions within about 0.03 eV of the lowest. The first transition at that point whose mean Kane energy is 1 eV or more lies 1.10 eV higher.", "Direct absorption that is under 1 per μm, but can still matter in a thick piece, begins at the least direct gap of 3.99 eV.", "Some polarisation reaches 1 per μm at 4.03 eV, and at 4.49 eV all of them do, a spread of 0.46 eV. By axis, it is first reached at 4.49 eV along a, 4.03 eV along b and 4.49 eV along c.", "Up to 11 eV, the mean ε₂, smoothed, has peaks of 7.2 at 7.0 eV and 5.5 at 9.0 eV.", "Spin–orbit coupling, which is left out, narrows the least direct gap by 0.34 eV, and may move the onsets by as much.", "The remaining notes are on the crystal's structure and ground state.", "The ground state's band edges weren't searched for again with spin–orbit coupling, so its gap with that may be too wide."]}, "run_times": {"this_property": ["HSE06 single point with band energies (40 atoms, 12 k-points, bands at 7 k-points): 66 s on 16 vCPUs (AMD EPYC).", "r²SCAN single point with independent-particle optics, 2 runs (40 atoms, 32 k-points): 27 s (1 k-point for the optics, 65 empty bands) and 11 min (127 empty bands) on 16 vCPUs (AMD EPYC).", "Together these used 3.3 vCPU-hours."]}}